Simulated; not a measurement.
{"formula": "BaIn2Si2", "space_group": "Cmcm", "property": "orbital make-up of the electronic states", "method": {"name": "r²SCAN, with Löwdin's projections of the states", "program": "our DFT code", "known_error": "In our tests on 61 crystals, our DFT code and VASP agreed within 0.05 eV on a centre and 1 point on a share nine times in ten, but another choice of orbitals often changes a share by 10 to 60% of itself, and typically moves a centre by 0.1 eV, or by 0.3 for an early metal's d and 0.7 for a metal's p."}, "notes": ["Our DFT code projects the states on free atoms' orbitals, made orthogonal by Löwdin's method, and our own script averages over energy, so counts and shares are approximate.", "A shell's centre is the mean energy of the middle 80% of its filled states, over all its element's atoms, and its marks are the means around their 10% and 90% points. Its count includes its share of the bonds, so a formally empty shell has one too.", "Energies are from the Fermi level, and states are counted down to −17 eV. A shell may have gaps between its marks, so its centre is a mean and needn't be a level. Weight in a distant band can pull a mark far out, and the centre too.", "Densities of states are of both spins, and are converged to about 5%, except beside narrow peaks and in dips. Those at the Fermi level are averaged over about 0.1 eV, so beside a steep edge they take in its tail.", "The rest of the states lies in shells that aren't named, such as most elements' outer s, or in no orbital, as between the atoms. Most metals' empty p shells aren't projected on, so their neighbours' counts and shares take in part of that weight.", "The empty d shell of Ba is projected on for the shares, and not for the counts.", "The d shell of Ba is wide enough to take in part of the neighbours' states, so its weight at the Fermi level can be too high.", "These states are calculated without spin–orbit coupling, which would split Ba 5p and In 5p."], "structure": {"cell": {"a": 4.571, "b": 11.275, "c": 10.617}, "sites": [["Ba", "4c", 0, 0.0865, 0.25], ["In", "8f", 0, 0.378, 0.0388], ["Si", "8f", 0, 0.2021, 0.6391]], "relaxed_in": "r²SCAN", "starting_structure": "a calculated one from the Alexandria database"}, "values": {"filled_shells": {"Ba 5p": {"electrons_per_atom": 6.0, "centre_eV": -14.53, "lower_mark_eV": -14.6, "upper_mark_eV": -14.1}, "In 5s": {"electrons_per_atom": 1.1, "centre_eV": -6.23, "lower_mark_eV": -9.6, "upper_mark_eV": -2.6}, "In 5p": {"electrons_per_atom": 2.2, "centre_eV": -3.52, "lower_mark_eV": -9.1, "upper_mark_eV": -1.0}, "Si 3p": {"electrons_per_atom": 3.1, "centre_eV": -3.27, "lower_mark_eV": -7.5, "upper_mark_eV": -1.1}}, "states_at_the_fermi_level_per_eV_per_atom": 0.19, "mean_states_per_eV_per_atom_in_ranges_from_the_fermi_level": {"−1.5 to 0 eV": 0.28, "−0.3 to 0 eV": 0.17, "0 to 0.3 eV": 0.2, "0 to 1.5 eV": 0.5}, "shares_at_the_fermi_level_percent": {"In 5p": 33, "Si 3p": 31, "Ba 5d": 17, "In 5s": 7, "the rest": 12}, "states_at_the_fermi_level_per_eV_per_atom_of_its_element": {"Ba 5d": 0.16, "In 5s": 0.032, "In 5p": 0.15, "Si 3p": 0.14}}, "ground_state": {"method": "r²SCAN", "program": "our DFT code", "energy_above_hull_meV_per_atom": 64, "magnetic_order": "none"}, "notes_on_the_results": {"notes": ["Within 1.5 eV of the Fermi level the density of states, per eV and atom and averaged over about 0.1 eV, is highest (0.74) at +1.35 eV. Within 1.5 eV of the Fermi level it is lowest (0.16) at −0.15 eV."]}, "run_times": {"this_property": ["Our DFT code, r²SCAN single point with density of states, 2 runs (10 atoms, 324 k-points, 1,792-point k-mesh for the density of states): 36 to 38 s each on 16 vCPUs (AMD EPYC).", "Of these, the runs added for the analysis of the shells (methods run: r²SCAN) used 9.6 vCPU-minutes.", "Of these, the runs added for the analysis of the Fermi level (methods run: r²SCAN) used 10 vCPU-minutes.", "A calculation may also rest on runs that weren't added for it."]}}